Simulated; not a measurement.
{"formula": "MgTi2MnIr2Al2", "space_group": "P-4m2", "property": "magnetic ground state among collinear orders", "method": {"name": "r²SCAN", "program": "dft", "known_error": "On metals of V to Ni other than oxides and halides in our tests, it told rightly whether a magnet has a net moment or is an antiferromagnet in 82 of 96, made strong magnets' net moments 14% too large on average, and gave moments to 13 of 22 that have no magnetic order. Its competing phases and elements may have used any of our builds. Put on one zero, their energies agreed within 0.13 meV per atom in nine of ten, but about one magnetic run in fifty ended in another state."}, "notes": ["The moments are spins alone, and a site's is that within a sphere whose radius is about 0.4 of its atom's shortest bond.", "A label such as Ir1 counts that element's sites, in the structure's order.", "The values with spin–orbit coupling rest on a further run, with no atom moved and the spins started along c. All the others leave it out.", "Plain r²SCAN's moments in the antiferromagnetic metals that we tested were about right where the measured ones are large, but 1 to 2 μB too high where those are about 2 μB or less. Plain r²SCAN also gives moments, small or large, to many metals that have no magnetic order."], "caution": "Some of these results are doubtful; see the notes after them.", "values": {"magnetic_order": "antiferromagnetic", "kind_of_order_is_decided_in_this_method": true, "net_moment_μB_per_formula_unit": 0.0, "site_moments_μB": {"Mn": [3.73, -3.73], "Ir1": [0.07, -0.07]}, "with_spin_orbit": {"sizes_of_spin_moments_μB": {"Mn": 3.73}}, "without_it_on_the_same_k_points": {"sizes_of_spin_moments_μB": {"Mn": 3.73}}, "list_of_orders": [{"order": "the ground state's order (spins opposed in all of the Mn–Mn pairs at 4.38 Å and none at 6.19 Å)", "energy_meV_per_magnetic_atom": -128}, {"order": "spins opposed in all of the Mn–Mn pairs at 4.38 Å and 1/3 at 6.19 Å", "energy_meV_per_magnetic_atom": -107}, {"order": "spins opposed in half of the Mn–Mn pairs at 4.38 Å and 2/3 at 6.19 Å", "energy_meV_per_magnetic_atom": -43}, {"order": "spins opposed in half of the Mn–Mn pairs at 4.38 Å and all at 6.19 Å", "energy_meV_per_magnetic_atom": -26}, {"order": "parallel spins", "energy_meV_per_magnetic_atom": 0}]}, "structure": {"cell": {"a": 4.379, "c": 6.158}, "sites": [["Mg", "1a", 0, 0, 0], ["Ti", "2g", 0, 0.5, 0.2554], ["Mn", "1c", 0.5, 0.5, 0.5], ["Ir", "1b", 0.5, 0.5, 0], ["Ir", "1d", 0, 0, 0.5], ["Al", "2g", 0, 0.5, 0.7439]], "relaxed_in": "r²SCAN", "starting_structure": "a calculated one from the Open Quantum Materials Database"}, "ground_state": {"method": "r²SCAN", "program": "dft", "energy_above_hull_meV_per_atom": 13}, "notes_on_the_results": {"notes": ["By their coarse meshes of k-points, the list's energies can be several meV off.", "Spins are opposed in all of the Mn–Mn pairs at 4.38 Å and in none at 6.16 Å. The spins form alternating (110) layers, 3.1 Å apart.", "This is the lowest state found from six collinear starts. The list's distances and energies, per Mn, are from rougher runs with fewer k-points, on the structure relaxed from parallel spins. With the two compared states relaxed and with the full k-points, this state lies 128 meV per Mn below parallel spins. The list leaves out further states, from +12.5 up."]}}